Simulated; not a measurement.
{"formula": "SrMoO4", "space_group": "I4_1/a", "property": "sound speeds, the Debye temperature, and rough estimates of the thermal conductivity", "method": {"name": "Christoffel's equation for sound, starting from the crystal as relaxed in PBE+U (U = 4.38 eV on Mo)", "program": "dft", "run_in": "PBE+U", "by_quantity": ["Debye temperature, longitudinal speed of sound, transverse speed of sound: PBE+U, from the elastic constants"], "in_general": "The elastic constants, from strained cells in the ground state's own method, give the speeds and the Debye temperature. Cahill's model gives the conductivity of a glass, and Slack's formula a rough one for the crystal, with no scattering calculated and the anharmonicity guessed from Poisson's ratio. In our test on 51 measured crystals, with r²SCAN's elastic constants, Slack's was typically off by a factor of 2.6, either way. The ground state's own program gives the stresses. Our own scripts fit the elastic constants to them, and apply the published formulas."}, "structure": {"origin_choice": 2, "cell": {"a": 5.468, "c": 12.171}, "sites": [["Sr", "4a", 0, 0.25, 0.125], ["Mo", "4b", 0, 0.25, 0.625], ["O", "16f", 0.1345, 0.0127, 0.7056]], "relaxed_in": "PBE+U (U = 4.38 eV on Mo)", "starting_structure": "a measured one from the Crystallography Open Database"}, "values": {"longitudinal_sound_speed_of_a_polycrystal_in_km/s": 4.8, "shear_sound_speed_of_a_polycrystal_in_km/s": 2.61, "Debye_mean_of_the_sound_speeds_in_km/s": 2.9, "highest_sound_speed_in_any_direction_in_km/s": 5.2, "lowest_sound_speed_in_any_direction_in_km/s": 2.24, "acoustic_impedance_of_a_polycrystal_in_MRayl": 21.7, "Debye_temperature_from_the_elastic_constants_in_K": 349, "least_lattice_thermal_conductivity_at_300_K_by_Cahill's_model_in_W/(m_K)": 0.83, "lattice_thermal_conductivity_at_300_K_by_Slack's_formula_in_W/(m_K)": 2.9}, "notes_on_the_results": {"notes": ["Sound, from the elastic constants by the DFT code's PBE+U: in a polycrystal 4.80 km/s lengthwise and 2.61 in shear, from a bulk modulus of 63.2 GPa, a shear modulus of 30.7 GPa and a density of 4.52 g/cm³. Its acoustic impedance is 21.7 MRayl.", "The three waves' speeds in km/s are 4.91, 2.81 and 2.60 along a; 4.55, 2.60 and 2.60 along c. Over all directions they range from 2.24 to 5.20.", "Debye temperature: 349 K, from a mean speed of 2.90 km/s, which is over the single crystal's directions and weights the slowest waves most.", "Cahill's model gives 0.83 W/(m K) at 300 K for the conductivity that its lattice would have as a glass, which is roughly the least that it could have.", "Slack's formula gives 2.9 W/(m K) at 300 K, for 12 atoms in the primitive cell and a Grüneisen parameter of 1.72, which is only guessed from Poisson's ratio, 0.29. No scattering of phonons was calculated."]}, "run_times": {"this_calculation": ["PBE+U relaxation in a fixed cell for the elastic constants, 4 runs (12 atoms, 128 k-points, 6 steps): 26 to 57 s each on 16 vCPUs (Intel Xeon), summing to 2.6 min.", "PBE+U relaxation in a fixed cell for the elastic constants (12 atoms, 128 k-points, 2 steps): 7 s on 4 vCPUs (Intel Xeon).", "Together these used 42 vCPU-minutes."]}}